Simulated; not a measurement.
{"formula": "Zn2Ni11O13", "space_group": "Immm", "property": "surface energy and band edges", "of": {"face": "(0 1 1)", "termination": "half a plane of Ni, with O at 0.16 Å, Ni at 0.32 Å, O at 0.48 Å, Zn at 0.64 Å, O at 0.80 Å, Ni at 0.96 Å, O at 1.12 Å, Ni at 1.28 Å, O at 1.44 Å, Ni at 1.61 Å, O at 1.77 Å and Ni at 1.93 Å beneath it as cut"}, "method": {"name": "r²SCAN+U (U = 2.4 eV on Ni) on a slab", "program": "dft", "known_error": "Magnets with a gap are untested, and on ten faces of other crystals ionisation energies were on average 0.8 eV too low in r²SCAN and 0.4 eV off in HSE06, and up to 1.7 and 1.1 too low. No slab in those tests had a U."}, "notes": ["The slab was started in the crystal's magnetic order, and no other was tried at the face.", "The band edges are the crystal's own, and leave out the face's states in the gap.", "The moments are sizes, for each element's outermost atoms, however deep those lie. Each is within a sphere whose radius is about 0.4 of its atom's shortest bond, so a change in that bond at the face changes the value by that alone.", "The cut leaves half of one plane on each side, and a face that ends in a whole plane can have very different values.", "The cut breaks 22.6 Ni–O (2.09 to 2.10 Å) and 3.5 Zn–O (2.10 Å) bonds per nm², for the two new faces together.", "With a U, the d or f electrons at a face may have several states, and no other was sought.", "The slab is bare and stoichiometric. A learned potential (PET-OMat) chose its cut and starting positions, from which r²SCAN+U relaxed it, with its middle held. A reconstruction may have been missed.", "The remaining notes are on the crystal's structure and ground state.", "In our tests on oxides of divalent Mn or Ni, the gap in r²SCAN with a U was mostly too narrow, by up to 1.8 eV.", "r²SCAN+U can choose the wrong magnetic order, or give one to a crystal that really has none."], "values": {"surface_energy_J_per_m2": 1.31, "ionisation_energy_eV": 5.29, "electron_affinity_eV": 2.18, "gap_at_face_eV": 1.82, "filled_surface_states_above_valence_top_eV": 0.68, "empty_surface_states_below_conduction_bottom_eV": 0.6, "tensile_surface_stress_averaged_over_directions_N_per_m": 2.6, "outer_atoms_move_out_from_slab_middle_A": {"Ni": -0.1}, "moment_within_spheres_of_topmost_atoms_μB": {"Ni": 1.52}, "their_moment_within_spheres_in_the_crystal_μB": {"Ni": 1.66}}, "structure": {"cell": {"a": 2.967, "b": 4.193, "c": 38.604}, "sites": [["Zn", "4i", 0, 0, 0.1537], ["Ni", "2a", 0, 0, 0], ["Ni", "4i", 0, 0, 0.0764], ["Ni", "4i", 0, 0, 0.231], ["Ni", "4i", 0, 0, 0.3076], ["Ni", "4i", 0, 0, 0.3851], ["Ni", "4i", 0, 0, 0.4617], ["O", "2d", 0.5, 0, 0.5], ["O", "4j", 0.5, 0, 0.0382], ["O", "4j", 0.5, 0, 0.1144], ["O", "4j", 0.5, 0, 0.193], ["O", "4j", 0.5, 0, 0.2694], ["O", "4j", 0.5, 0, 0.3463], ["O", "4j", 0.5, 0, 0.4234]], "relaxed_in": "r²SCAN+U (U = 2.4 eV on Ni)", "starting_structure": "a calculated one from the Materials Project", "slab": {"atoms": 260, "thickness_A": 20.8, "surface_cell": {"a": 5.93, "b": 19.47, "gamma": 85.6}}}, "ground_state": {"method": "r²SCAN+U", "program": "dft", "energy_above_hull_meV_per_atom": 18, "magnetic_order": "antiferromagnetic"}, "notes_on_the_results": {"notes": ["HSE06 wasn't run on this slab, and so gives no band edges, but it gives the crystal a gap of 4.14 eV.", "Another cut of this face gives 1.28 J/m², as the mean of its two sides.", "Another cut of this face gives 1.26 J/m², as the mean of its two sides."]}, "run_times": {"this_property": ["The learned potential PET-OMat, first guess at the structure, which DFT may not use (52 atoms): 11 s on 4 vCPUs (AMD EPYC).", "The learned potential PET-OMat, screening and relaxations of candidate slabs, 4 runs: from 12 s (at most 96 atoms) to 5.0 min (at most 173 atoms, 6 faces) on 16 vCPUs (AMD EPYC), summing to 8.4 min.", "r²SCAN+U single point, 8 runs (260 atoms, spin-polarised, cell with vacuum): from 11 min (8 k-points) to 2.5 h (30 k-points) on 32 vCPUs (Intel Xeon), summing to 5.8 h.", "r²SCAN+U single point (52 atoms, 48 k-points, spin-polarised): 1.9 min on 4 vCPUs (AMD EPYC 9R45).", "r²SCAN+U single point, 10 runs (spin-polarised): from 39 s (52 atoms, 28 k-points) to 33 min (260 atoms, 4 k-points, cell with vacuum) on 16 vCPUs, summing to 1.9 h.", "r²SCAN+U relaxation in a fixed cell, 7 runs (3 k-points, spin-polarised, cell with vacuum): from 4.7 min (156 atoms, 5 steps) to 17 min (260 atoms, 5 steps) on 16 vCPUs, summing to 75 min.", "r²SCAN+U relaxation in a fixed cell (260 atoms, 8 k-points, spin-polarised, cell with vacuum, 6 steps): 15 min on 32 vCPUs (Intel Xeon).", "r²SCAN+U single point with band energies, 3 runs (260 atoms, 8 k-points, bands at 14 k-points, spin-polarised, cell with vacuum): 25 to 42 min each on 32 vCPUs (Intel Xeon), summing to 95 min.", "r²SCAN+U single point with band energies, 2 runs (spin-polarised): 28 s (52 atoms, 20 k-points, bands at 1 k-point) and 35 min (260 atoms, 10 k-points, bands at 14 k-points, cell with vacuum) on 16 vCPUs (Intel Xeon).", "HSE06 single point with band energies (52 atoms, 15 k-points, bands at 6 k-points, spin-polarised): 2.2 min on 32 vCPUs (Intel Xeon).", "Together these used 307 vCPU-hours.", "These runs were for 6 cuts of its faces together."]}}